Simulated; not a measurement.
{"formula": "Cu4O(PO4)2", "space_group": "P-1", "property": "magnetic ordering temperature, exchange couplings and magnons", "method": {"name": "r²SCAN+U (U = 3 eV on Cu) fit to collinear orders' energies, with a classical Monte Carlo", "program": "The DFT code and UppASD 6.0.2", "known_error": "Our tests had too few crystals with such spins to give its error."}, "notes": ["These values belong to the calculated collinear order, which may well not be the real one, and another order would have others.", "The couplings are from the energies of collinear orders, with the relaxed crystal held. 23 runs were made, in cells of up to 60 atoms. The k-meshes have 18 to 36 points.", "Without a U, this fit gave KCuF₃ five times its measured temperature, so with spins on Cu its temperatures may be far too high.", "The Curie–Weiss temperature is much rougher than an ordering temperature, and can have the wrong sign where couplings compete.", "A coupling's neighbours are the number of such pairs that an atom of its first site has, on average.", "With the same couplings, quantum spins S would have mean-field and Curie–Weiss temperatures (S + 1)/S times as large as these classical ones.", "With a U the couplings and magnons may still be too strong. Classical spins order too low, which can hide that in the temperature.", "An element's sites are numbered as they come in the structure.", "The remaining notes are on the crystal's structure and ground state.", "In our tests on ten oxides and oxychlorides of divalent Cu, the gap in r²SCAN with a U missed measured ones by 0.4 eV on average, and was from 1.0 too narrow to 0.4 too wide.", "r²SCAN+U can choose the wrong magnetic order, or give one to a crystal that really has none."], "caution": "Some of these results are doubtful; see the notes after them.", "structure": {"cell": {"a": 6.261, "b": 7.561, "c": 8.04, "alpha": 99.51, "beta": 112.22, "gamma": 98.36}, "sites": [["Cu", "2i", 0.0862, 0.3798, 0.2387], ["Cu", "2i", 0.151, 0.882, 0.5873], ["Cu", "2i", 0.347, 0.828, 0.0646], ["Cu", "2i", 0.3936, 0.6109, 0.7625], ["P", "2i", 0.1253, 0.2395, 0.8474], ["P", "2i", 0.4983, 0.2839, 0.5779], ["O", "2i", 0.0121, 0.0855, 0.6658], ["O", "2i", 0.0227, 0.774, 0.0382], ["O", "2i", 0.1463, 0.43, 0.8046], ["O", "2i", 0.2054, 0.7772, 0.798], ["O", "2i", 0.2466, 0.2941, 0.4632], ["O", "2i", 0.3502, 0.7194, 0.5356], ["O", "2i", 0.3697, 0.2108, 0.9705], ["O", "2i", 0.3819, 0.5325, 0.2621], ["O", "2i", 0.4966, 0.8775, 0.3294]], "relaxed_in": "r²SCAN+U (U = 3 eV on Cu)", "starting_structure": "a measured one from the Crystallography Open Database"}, "values": {"neel_temperature_K": null, "mean_field_temperature_K": null, "curie_weiss_temperature_K": -27, "model_keeps_the_order": null, "magnon_bandwidth_meV": null, "mean_spins_with_what_they_induce_μB": {"Cu1": 1.0, "Cu2": 1.0, "Cu3": 1.0, "Cu4": 1.0}, "chief_couplings": [{"pair": "Cu3–Cu4", "distance_Å": 2.84, "neighbours": 1, "spins": "parallel", "J_meV": 4.6}, {"pair": "Cu1–Cu3", "distance_Å": 2.87, "neighbours": 1, "spins": "parallel", "J_meV": 3.5}, {"pair": "Cu1–Cu3", "distance_Å": 4.22, "neighbours": 1, "spins": "opposed", "J_meV": 1.2}, {"pair": "Cu1–Cu4", "distance_Å": 3.01, "neighbours": 1, "spins": "parallel", "J_meV": 3.2}, {"pair": "Cu1–Cu4", "distance_Å": 3.25, "neighbours": 1, "spins": "opposed", "J_meV": -2.1}, {"pair": "Cu1–Cu2", "distance_Å": 3.12, "neighbours": 1, "spins": "opposed", "J_meV": -2.1}, {"pair": "Cu1–Cu2", "distance_Å": 4.2, "neighbours": 1, "spins": "opposed", "J_meV": -1.4}, {"pair": "Cu2–Cu3", "distance_Å": 3.44, "neighbours": 1, "spins": "opposed", "J_meV": -1.5}, {"pair": "Cu2–Cu3", "distance_Å": 3.67, "neighbours": 1, "spins": "opposed", "J_meV": -19.5}]}, "ground_state": {"method": "r²SCAN+U", "program": "dft", "energy_above_hull_meV_per_atom": 6, "magnetic_order": "antiferromagnetic"}, "notes_on_the_results": {"notes": ["They are fitted to E = −Σ J e·e over pairs of unit vectors, so a positive J favours parallel spins. There are 16 couplings, out to 4.3 Å, which take in those of longer bonds. Of the couplings, 7 are too small to tell from none, and taken as none. The fit misses the energies by 0.55 meV per spin, where those energies span 16 meV per spin. So large a misfit could hide weak couplings that matter, so the results are rough.", "All of one atom's couplings add up to: Cu1 +11.1, Cu2 +24.5, Cu3 +27.9, Cu4 +9.87 meV. In such a sum each counts as positive where it favours this order. In the model, parallel spins lie 13 meV per spin above this order, with the structure held.", "Cooled in UppASD, the model ends in another collinear order, 0.59 meV per spin below this order. That gain is 6.0% of the cooled state's energy. In that state the Cu1–Cu3 pairs at 4.22 Å that are opposed in this order have a mean cosine of +1.00. The gain is under twice what the fit misses its own energies by, so it doesn't show which state is really lower.", "In a classical Monte Carlo (UppASD) the cooled state orders at 23 K, against 90 K in mean field. Since that state isn't the collinear order that was calculated, neither of its temperatures is given as a value."]}, "run_times": {"this_property": ["r²SCAN+U single point, 23 runs (spin-polarised): from 17 s to 46 s (both of those: 30 atoms, 36 k-points) on 16 vCPUs (AMD EPYC), summing to 13 min.", "UppASD, classical Heisenberg Monte Carlo temperature scan with the model's ground state (16 spins and 36 couplings per cell, supercells of some thousands of spins): 36 s on 16 vCPUs (AMD EPYC).", "Together these used 3.5 vCPU-hours."]}}